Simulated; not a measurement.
{"formula": "Cu2HgSiTe2Se2", "space_group": "Fmm2", "property": "band gap", "method": {"name": "HSE06, without phonons or spin–orbit coupling, but for the values that name the coupling", "program": "dft", "known_error": "In our tests on 80 compounds of Cu or Ag, HSE06 missed the measured gap by 0.35 eV on average, and was usually too narrow."}, "notes": ["The change that spin–orbit coupling makes to the gap is from HSE06 made self-consistent with it.", "Coordinates of k are in the reciprocal axes of the conventional cell."], "values": {"band_gap_eV": 0.73, "gap_type": "indirect", "valence_top_at": "Γ", "conduction_bottom_at": "zone-boundary point k = (1, 0, 0)", "least_direct_gap_eV": 0.86, "least_direct_gap_at": "Γ", "band_gap_with_spin_orbit_eV": 0.59, "least_direct_gap_with_spin_orbit_eV": 0.72}, "structure": {"cell": {"a": 8.385, "b": 8.45, "c": 11.228}, "sites": [["Cu", "8b", 0.25, 0.25, 0], ["Hg", "4a", 0, 0, 0.2388], ["Si", "4a", 0, 0, 0.7257], ["Te", "8c", 0, 0.2257, 0.873], ["Se", "8d", 0.2225, 0, 0.6039]], "relaxed_in": "r²SCAN+rVV10", "starting_structure": "a calculated one from the Open Quantum Materials Database"}, "ground_state": {"method": "r²SCAN+rVV10", "program": "dft", "energy_above_hull_meV_per_atom": 37, "band_gap_eV": 0.12, "band_gap_with_spin_orbit_eV": 0.0, "magnetic_order": "none"}, "run_times": {"this_property": ["HSE06 single point with band energies, 2 runs (8 atoms, 75 k-points): 34 s (bands at 4 k-points) and 39 s (bands at 2 k-points) on 16 vCPUs (AMD EPYC).", "HSE06 single point (8 atoms, 75 k-points): 37 s on 16 vCPUs (AMD EPYC).", "HSE06+SOC single point with band energies, 2 runs (8 atoms, 75 k-points): 3.2 min (bands at 1 k-point) and 3.4 min (bands at 4 k-points) on 32 vCPUs (AMD EPYC).", "Together these used 4.0 vCPU-hours."]}}